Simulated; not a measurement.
{"formula": "Pd2Cu3Au", "space_group": "P4/mmm", "property": "Bader charges", "method": {"name": "r²SCAN, with Bader's analysis of the density", "program": "our DFT code", "known_error": "In our tests on over 100 crystals, our DFT code's and VASP's mean charges of an element differed by 0.01 e in the median, and by about 0.3 e at most, in perchlorates, where our DFT code's match a calculation with all the electrons."}, "notes": ["Sites are numbered by element in the order of the structure's list, and are given only where an element's atoms differ by 0.05 e or more.", "A Bader charge is not an oxidation state: in a salt it's usually smaller, and in an alloy it also counts how the atoms share the space.", "Our own script averages the atoms' charges, and gives any maximum of the density on a bond between two like atoms of a non-metal or metalloid to those atoms.", "Electrons between the atoms, as in an electride, count as an atom's unless the density has a maximum there.", "The values leave out spin–orbit coupling."], "caution": "The crystal's structure or ground state is in some doubt; see the notes after the results.", "structure": {"cell": {"a": 3.045, "c": 8.812}, "sites": [["Pd", "2g", 0, 0, 0.1637], ["Cu", "1c", 0.5, 0.5, 0], ["Cu", "2h", 0.5, 0.5, 0.3254], ["Au", "1b", 0, 0, 0.5]], "relaxed_in": "r²SCAN", "starting_structure": "a calculated one from the Alexandria database"}, "values": {"mean_charges_e": {"Pd": -0.26, "Cu": 0.29, "Au": -0.35}, "charges_of_unlike_sites_e": {"Cu1": 0.24, "Cu2": 0.31}, "mean_basin_volumes_Å3": {"Pd": 15.7, "Cu": 10.8, "Au": 17.8}}, "ground_state": {"method": "r²SCAN", "program": "our DFT code", "energy_above_hull_meV_per_atom": 15, "magnetic_order": "none"}, "notes_on_the_results": {"notes": ["The remaining notes are on the crystal's structure and ground state.", "The crystal's relaxation moved far from the starting structure.", "Another structure of this formula, one from Alexandria in space group Cmmm, lies 8 meV per atom below the crystal."]}, "run_times": {"this_property": ["Our DFT code, r²SCAN single point with Bader charges (6 atoms, 1,024 k-points): 19 s on 4 vCPUs (AMD EPYC)."]}}